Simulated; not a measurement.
{"formula": "K3Ce3HgSe8", "space_group": "C2/m", "property": "electric field gradients and quadrupole couplings", "method": {"name": "r²SCAN+rVV10", "program": "dft", "known_error": "These runs use the DFT code's usual PAW data, as the ground state did."}, "notes": ["The gradients are for atoms at rest. Vzz is the tensor's principal value of largest size. A coupling is the size of eQVzz/h, for the isotope's tabulated quadrupole moment Q (Stone, IAEA, INDC(NDS)-0833, 2021). A site's number counts its element's sites in the structure's order.", "Spin–orbit coupling is left out, which can move the gradients at and beside Ce and Hg. In our tests it moved some heavy elements' by next to nothing, and Bi's in Bi₂Se₃ by over half.", "We haven't compared a gradient at Hg with measurement, so the known error doesn't cover it.", "The gradients are those of the magnetic state, whose order, uneven filling of the orbitals or slight distortion can give a site a gradient or an asymmetry that the structure's symmetry forbids. Where it makes a site's atoms differ, the largest is given. An NQR line leaves out the hyperfine field of that order, which would split it.", "The remaining notes are on the crystal's structure and ground state.", "r²SCAN leaves the 4f electron of trivalent Ce at the Fermi level, which can make an insulator a metal. A partly filled 4f shell has several states in r²SCAN, and a calculation can end in one that is up to 0.1 eV per atom above the lowest.", "r²SCAN+rVV10 can give a metal moments that are too large, or that the real one lacks, and can choose the wrong order."], "caution": "Some of these results are doubtful; see the notes after them.", "values": {"sites": {"K1": {"Vzz_1e21_V_per_m2": 1.25, "asymmetry": 0.89, "isotope": "39K", "quadrupole_coupling_size_MHz": 1.82, "highest_NQR_line_MHz": 1.02}, "K2": {"Vzz_1e21_V_per_m2": -1.2, "asymmetry": 0.59, "isotope": "39K", "quadrupole_coupling_size_MHz": 1.74, "highest_NQR_line_MHz": 0.921}, "Ce1": {"Vzz_1e21_V_per_m2": null}, "Ce2": {"Vzz_1e21_V_per_m2": null}, "Hg": {"Vzz_1e21_V_per_m2": -38.1, "asymmetry": 0.18, "Vzz_axis": "towards a neighbouring Se", "isotope": "201Hg", "quadrupole_coupling_size_MHz": 357, "highest_NQR_line_MHz": 179}, "Se1": {"Vzz_1e21_V_per_m2": 24.1, "asymmetry": 0.02}, "Se2": {"Vzz_1e21_V_per_m2": 1.08, "asymmetry": 0.74}, "Se3": {"Vzz_1e21_V_per_m2": 3.34, "asymmetry": 0.95}}}, "structure": {"cell": {"a": 14.206, "b": 8.776, "c": 8.814, "beta": 121.29}, "sites": [["K", "2a", 0, 0, 0], ["K", "4e", 0.25, 0.25, 0], ["Ce", "2d", 0, 0.5, 0.5], ["Ce", "4f", 0.25, 0.25, 0.5], ["Hg", "2c", 0, 0, 0.5], ["Se", "4i", 0.2126, 0, 0.6921], ["Se", "4i", 0.2617, 0, 0.2874], ["Se", "8j", 0.0187, 0.2794, 0.281]], "relaxed_in": "r²SCAN+rVV10", "starting_structure": "a calculated one from the Alexandria database"}, "ground_state": {"method": "r²SCAN+rVV10", "program": "dft", "energy_above_hull_meV_per_atom": 85, "magnetic_order": "ferromagnetic", "kind_of_order_is_decided_in_this_method": false}, "notes_on_the_results": {"notes": ["In 10²¹ V/m², Vzz comes out as +7.78 (asymmetry 0.77) at Ce1 and −9.73 (asymmetry 0.55) at Ce2. That isn't given as a value, since the f shell may be partly filled, and this calculation can't be relied on for which of its orbitals are filled.", "At K1, K2, Se1, Se2 and Se3, a coarser mesh of k-points may change the gradient by up to a quarter, or by 0.04 × 10²¹ V/m² where it is small.", "Where the asymmetry is near 1, Vzz's sign and axis say little.", "The remaining notes are on the crystal's structure and ground state.", "The magnetic order is undecided, since the lowest states are too close to rank with confidence.", "The ground state's Fermi level lies less than 0.1 eV below a gap of about 0.4 eV, with 1 hole between them for every 15 atoms."]}, "run_times": {"this_property": ["r²SCAN+rVV10 single point with electric field gradients (15 atoms, 400 k-points, spin-polarised): 5.0 min on 16 vCPUs (Intel Xeon).", "r²SCAN+rVV10 single point with electric field gradients on a coarser k-mesh as a check (15 atoms, 192 k-points, spin-polarised): 59 s on 16 vCPUs (Intel Xeon).", "Together these used 96 vCPU-minutes."]}}